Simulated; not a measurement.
{"formula": "RbMnCl3", "space_group": "Pm-3m", "property": "Bader charges", "method": {"name": "r²SCAN+U (U = 1.7 eV on Mn), with Bader's analysis of the density", "program": "our DFT code", "known_error": "In our tests on over 100 crystals, our DFT code's and VASP's mean charges of an element differed by 0.01 e in the median, and by about 0.3 e at most, in perchlorates, where our DFT code's match a calculation with all the electrons."}, "notes": ["A Bader charge is not an oxidation state: in a salt it's usually smaller, and in an alloy it also counts how the atoms share the space.", "Our own script averages the atoms' charges, and gives any maximum of the density on a bond between two like atoms of a non-metal or metalloid to those atoms.", "The remaining notes are on the crystal's structure and ground state.", "In our tests on five chlorides and bromides, the gap in r²SCAN with a U was up to 1.5 eV too narrow.", "r²SCAN+U can choose the wrong magnetic order, or give one to a crystal that really has none."], "values": {"mean_charges_e": {"Rb": 0.89, "Mn": 1.47, "Cl": -0.79}, "mean_basin_volumes_Å3": {"Rb": 28.1, "Mn": 11.2, "Cl": 30.4}}, "structure": {"cell": {"a": 5.071}, "sites": [["Rb", "1a", 0, 0, 0], ["Mn", "1b", 0.5, 0.5, 0.5], ["Cl", "3c", 0, 0.5, 0.5]], "relaxed_in": "r²SCAN+U (U = 1.7 eV on Mn)", "starting_structure": "a calculated one from the Materials Cloud three-dimensional crystals database, as copied in the data set Massive Atomic Diversity"}, "ground_state": {"method": "r²SCAN+U", "program": "our DFT code", "energy_above_hull_meV_per_atom": 0, "magnetic_order": "antiferromagnetic"}, "run_times": {"this_property": ["Our DFT code, r²SCAN+U single point with Bader charges (10 atoms, 6×6×6 k-mesh, spin-polarised): 17 s on 4 vCPUs (AMD EPYC)."]}}